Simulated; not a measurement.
{"formula": "C6H14O2S2", "space_group": "P-1", "property": "relaxed structure and formation energy", "method": {"name": "r²SCAN+rVV10", "program": "dft", "known_error": "On molecular and organic crystals with hydrogen in our tests, none with a Hubbard U, it put 14 formation energies 0.1 eV per atom below their measured enthalpies, and made volumes 5% too small, on average. Its competing phases and elements may have used any of our builds. Put on one zero, their energies agreed within 0.13 meV per atom in nine of ten, but about one magnetic run in fifty ended in another state."}, "notes": ["The hull is built from a list of measured and predicted phases of these elements, in the same method. Most of those were relaxed by a learned potential and then loosely by DFT, which in a few left the potential's cell as it was.", "The formation energy leaves out zero-point energy, which matters with so much hydrogen.", "The cohesive energy is relative to free atoms, and not to free molecules.", "An organic compound can lie far above the hull and still keep, since its bonds change only over high barriers.", "A label such as C1 counts that element's sites, in the structure's order.", "The formation energy is relative to graphite, H₂ molecules, O₂ molecules and orthorhombic S₈.", "Our list of phases has no other structure of this formula, so none was compared.", "In a crystal of molecules, the gap in r²SCAN+rVV10 was typically 35 to 45% narrower than by G₀W₀ in our tests."], "values": {"formation_energy_eV_per_atom": -0.261, "energy_above_hull_meV_per_atom": 140, "cohesive_energy_eV_per_atom": 4.04, "band_gap_eV": 4.52, "gap_is_direct": false, "least_direct_gap_eV": 4.63, "density_g_per_cm3": 1.42, "volume_Å3_per_atom": 8.86, "magnetic_order": "none", "dimensions_of_bonding": 0, "is_polar": false, "nearest_neighbours_Å": {"C–H": 1.09, "O–S": 1.51}, "neighbours": {"C1 and C3": "2 H at 1.09 Å (109 to 110° apart), 1 C at 1.51 Å and 1 S at 1.81 to 1.82 Å (C–C–S 110 to 111°)", "C2": "3 H at 1.09 Å and 1 C at 1.51 Å", "H1, H2, H3, H4, H5, H6 and H7": "1 C at 1.09 Å", "O": "1 S at 1.51 Å", "S": "1 O at 1.51 Å and 2 C at 1.81 and 1.82 Å"}, "lowest_mixture_of_other_formulas": [{"formula": "CH4", "space_group": "I-43m", "share_of_atoms": 0.521, "formation_energy_eV_per_atom": -0.258, "structure_is_from": "the Materials Project"}, {"formula": "H2O", "space_group": "R-3", "share_of_atoms": 0.25, "formation_energy_eV_per_atom": -1.067, "structure_is_from": "the Materials Project"}, {"formula": "C", "share_of_atoms": 0.146}, {"formula": "S", "share_of_atoms": 0.083}], "energy_above_that_mixture_meV_per_atom": 140}, "measured": ["Measured at an unlisted temperature: a = 5.363 Å, b = 5.616 Å, c = 8.773 Å, α = 89.08°, β = 84.38° and γ = 64.98° (Li et al., Inorganic Chemistry, 2003; COD 4310305). The relaxed volume is 10.7% smaller. In the measured cell, the relaxed fractional coordinates put every atom but H within 0.11 Å of its measured place, and every H within 0.30 Å. A measured place of H is often rough, above all where it was found with X-rays, which hardly see H and put it too near the atom that it is bonded to.", "Measured: volume 9.92 Å³/atom (293 K, diffraction)."], "structure": {"cell": {"a": 5.259, "b": 5.505, "c": 8.116, "alpha": 86.43, "beta": 84.21, "gamma": 65.49}, "sites": [["C", "2i", 0.1164, 0.3716, 0.4687], ["C", "2i", 0.3076, 0.7987, 0.1225], ["C", "2i", 0.3235, 0.9561, 0.2647], ["H", "2i", 0.1504, 0.2041, 0.5565], ["H", "2i", 0.113, 0.77, 0.1353], ["H", "2i", 0.314, 0.3917, 0.436], ["H", "2i", 0.3197, 0.8961, 0.0025], ["H", "2i", 0.319, 0.8546, 0.3845], ["H", "2i", 0.4811, 0.6014, 0.1235], ["H", "2i", 0.5082, 1.0019, 0.2505], ["O", "2i", 0.2303, 0.7775, 0.6752], ["S", "2i", 0.0265, 0.2775, 0.2794]], "relaxed_in": "r²SCAN+rVV10", "before_relaxation": {"source": "a measured one from the Crystallography Open Database", "space_group": "P-1", "cell": {"a": 5.363, "b": 5.616, "c": 8.773, "alpha": 89.08, "beta": 84.38, "gamma": 64.98}, "sites": [["C", "2i", 0.1154, 0.3704, 0.4686], ["C", "2i", 0.3108, 0.8049, 0.1277], ["C", "2i", 0.3263, 0.9589, 0.2653], ["H", "2i", 0.1412, 0.2348, 0.5433], ["H", "2i", 0.146, 0.7762, 0.1427], ["H", "2i", 0.2872, 0.3894, 0.4497], ["H", "2i", 0.3068, 0.9029, 0.0366], ["H", "2i", 0.3349, 0.8578, 0.3569], ["H", "2i", 0.4698, 0.6386, 0.1172], ["H", "2i", 0.4937, 0.9865, 0.2504], ["O", "2i", 0.2221, 0.7804, 0.6675], ["S", "2i", 0.0279, 0.2746, 0.2908]]}}, "notes_on_the_results": {"notes": ["DFT reaches this structure both by itself and after a learned potential has taken the relaxation's first steps. No distortion of lower symmetry was looked for, except any that an order of spins or orbitals brings, so the crystal may be unstable against one.", "Its volume ends 11% smaller and its cell's c ends 7% shorter than in the measured structure from which it began. The calculation leaves out thermal and zero-point expansion.", "The strongest bonds, judged by their lengths, form separate C₆H₁₄O₂S₂ groups, and the shortest contact between those is H–O at 2.29 Å. Between atoms other than H it is C–O at 3.29 Å.", "No moments survive from a start with parallel spins.", "The band gap is indirect, from the zone-boundary point k = (0, 0.5, 0.5) to the zone-boundary point k = (0.5, 0, 0.5). The least direct gap lies at the zone-boundary point k = (0, 0.5, 0.5). Here k is in the reciprocal axes of the conventional cell."]}, "run_times": {"relaxation_and_ground_state": ["The learned potential PET-MAD, first guess at the structure, which DFT may not use (24 atoms): 16 s on 4 vCPUs (AMD EPYC).", "r²SCAN+rVV10 single point, 2 runs (24 atoms, 48 k-points, spin-polarised): 7 to 8 s each on 16 vCPUs (AMD EPYC).", "r²SCAN+rVV10 relaxation, 5 runs (24 atoms): from 7 s (48 k-points, 2 steps) to 17 s (48 k-points, 14 steps) on 16 vCPUs (AMD EPYC), summing to 55 s.", "r²SCAN+rVV10 single point with band energies, 3 runs (24 atoms, 48 k-points): from 6 s (bands at 15 k-points) to 11 s (bands at 191 k-points) on 16 vCPUs (AMD EPYC), summing to 24 s.", "Together these used 26 vCPU-minutes."]}}